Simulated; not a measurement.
{"formula": "Pb2HgCrO6", "space_group": "P-1", "property": "lattice thermal conductivity", "of": {"temperature_K": 600}, "method": {"name": "the phonons' Boltzmann equation with three-phonon, four-phonon and isotope scattering, and wave-like tunnelling between branches, on forces from r²SCAN+rVV10", "program": "The DFT code, phono3py 4.13 and FourPhonon 1.3, with our own scripts for the force constants", "known_error": "In our tests near 300 K, some in PBEsol, crystals that were too anharmonic for this method or had imaginary modes came out at 0.3 to 4 times the measured value."}, "notes": ["An element's sites are numbered in the order in which the structure lists them.", "Wavevectors q are in the reciprocal axes of the conventional cell.", "The vibrations are calculated without spin–orbit coupling, which can shift them with such heavy atoms.", "The remaining notes are on the crystal's structure and ground state.", "The gap in r²SCAN+rVV10 is typically 20 to 30% too narrow, by our tests."], "caution": "Some of these results are doubtful; see the notes after them.", "structure": {"cell": {"a": 6.474, "b": 7.152, "c": 7.609, "alpha": 91.83, "beta": 92.36, "gamma": 111.58}, "sites": [["Pb", "2i", 0.1787, 0.2487, 0.3932], ["Pb", "2i", 0.221, 0.2453, 0.8657], ["Hg", "2i", 0.3134, 0.7999, 0.3669], ["Cr", "2i", 0.2995, 0.7351, 0.8519], ["O", "2i", 0.0537, 0.8906, 0.3678], ["O", "2i", 0.1622, 0.8898, 0.8701], ["O", "2i", 0.1584, 0.5501, 0.7097], ["O", "2i", 0.326, 0.6379, 0.0395], ["O", "2i", 0.4181, 0.2735, 0.625], ["O", "2i", 0.45, 0.1482, 0.2163]], "relaxed_in": "r²SCAN+rVV10", "starting_structure": "a measured one from the Crystallography Open Database"}, "values": {"conductivity_W_per_m_K": null}, "ground_state": {"method": "r²SCAN+rVV10", "program": "dft", "energy_above_hull_meV_per_atom": 0, "magnetic_order": "none"}, "notes_on_the_results": {"notes": ["The conductivity isn't settled, since the calculation gives its phonons a mean width of 29.3% of their frequencies, counting none as over 100%, which is too wide for the method, whose limit is 8%. That width may be the method's error, since the crystal has stiff bonds, with phonons up to 938 cm⁻¹, and where such bonds swing, as in a molecular ion, this method can overstate four-phonon scattering. Without four-phonon scattering, whose calculated rates are unsure once they are so high, the mean width would be 7.0%. The fitted force constants give no imaginary phonon.", "Much of the heat would pass by tunnelling between modes, which this method overestimates in a crystal of weakly bound layers, chains or molecules. The solution itself came to 0.63 W/(m K), as a mean over directions. That and the figures below may be far off, and count as no values. In our tests, crystals that were too anharmonic mostly came out at 0.4 to 0.9 times their measured conductivities, but CuI at 4 times. The force constants were fitted to the forces in 142 randomly displaced supercells, with Born charges found by perturbation theory with r²SCAN.", "By direction, the solution came to 0.76 W/(m K) along a, 0.61 along b and 0.55 along c, and its principal values are 0.55, 0.57 and 0.76. The lowest lies 22° from c. The lowest isn't settled, since much of it is tunnelling between modes, which this method overestimates across weakly bound layers or chains.", "The heat capacity is 2.35 MJ/(m³ K). In displacements as large as classical thermal motion's, the cubic forces are 21% of the harmonic ones. The strongest bonds set that figure, which says little of a loosely held atom. Over all the modes, most of which carry little heat, the phonons' widths are on average 29.3% of their frequencies, and would be 7.0% without four-phonon scattering. Four-phonon collisions make 46% of the scattering of those that carry the heat.", "Half of the heat is carried by phonons below 26 cm⁻¹, and nine tenths below 374, in a spectrum that reaches 938 and whose widest gap runs from 654 to 850. Half is carried by free paths of over 3.5 nm, in modes that hold 0.61% of the heat capacity. Half is carried by phonons that are faster than 1.6 km/s, and half by those that live longer than 2.0 ps. These medians follow whichever modes still carry the heat, so more scattering can raise them.", "By frequency, in steps of 100 cm⁻¹ from zero, the shares of the heat are 82, 4, 0, 4, 4 and 1%, with 4% above 600. By branch, counted from the lowest at each wavevector, the first 6 carry 23, 27, 20, 5, 2 and 1%, and the other 54 together 22%.", "These are the 8 modes with the largest shares of the heat on this mesh of 343 wavevectors, each with its number of equivalent wavevectors, its frequency, speed and lifetime, and their joint share: branch 3 at q = (1/7, 0, 0), ×2, 26 cm⁻¹, 3.3 km/s, 4.4 ps, 3.6%; branch 3 at q = (0, 1/7, 0), ×2, 24 cm⁻¹, 3.0 km/s, 4.6 ps, 2.8%; branch 3 at q = (0, 0, 1/7), ×2, 17 cm⁻¹, 2.7 km/s, 4.8 ps, 2.2%; branch 2 at q = (0, 1/7, 0), ×2, 8 cm⁻¹, 1.3 km/s, 18 ps, 2.1%; branch 2 at q = (0, 1/7, −1/7), ×2, 14 cm⁻¹, 2.5 km/s, 5.1 ps, 2.0%; branch 2 at q = (1/7, 0, 0), ×2, 13 cm⁻¹, 1.8 km/s, 7.9 ps, 2.0%; branch 3 at q = (1/7, −1/7, 0), ×2, 30 cm⁻¹, 3.1 km/s, 2.6 ps, 1.9%; branch 2 at q = (0, 0, 1/7), ×2, 10 cm⁻¹, 1.8 km/s, 9.0 ps, 1.7%. The modes nearest Γ also stand for the longer waves that the mesh misses, so their shares, and those of the lowest frequencies, depend on the mesh. The four-phonon rates are sampled at random, so the lifetime and share of a mode that is scattered mostly that way can be far off.", "It would be 40% higher without four-phonon scattering, the same with one isotope of each element, and the same by relaxation times, which treat every collision as resisting the flow. Tunnelling between modes gives 69% of it, or 0.43 W/(m K), which is left out of the shares of the heat above. Our own correction for the longest sound waves, which phono3py's mesh samples poorly, gives 5% of the conductivity. In grains of 100 nm, whose walls scatter every phonon, it is 0.61 W/(m K), or 97% as much. That includes 0.43 W/(m K) of tunnelling, which was calculated again with the walls' scattering added to the modes' widths. Of the heat in those grains, tunnelling aside, half is carried below 26 cm⁻¹ and nine tenths below 386, and the lowest three branches carry 69%. Tunnelling isn't calculated again for the mean values without four-phonon scattering and with one isotope of each element, but is held at 0.43 W/(m K).", "By the fitted force constants, the lowest optical mode at Γ is 28 cm⁻¹, with 58% of its kinetic energy on Pb (35% on Pb2 and 23% on Pb1), 23% on Hg and 12% on O; and the lowest mode of the waves that double the cell, at q = (0, 1/2, 0), is 10 cm⁻¹, moving the atoms mostly along c, with 55% of its kinetic energy on Pb (30% on Pb1 and 24% on Pb2), 25% on Hg and 13% on O. Under 40 cm⁻¹ the fit can be off by tens of cm⁻¹, and can hide a weak instability. A mode can be low because its atoms are heavy, so these shares needn't show which atom is held most loosely.", "At 600 K its phonons are strongly damped. Heat then also shifts their frequencies, which is left out, and can change the value by a third or more. The widths and the four-phonon share may be too high, and the conductivity too low, since the crystal has stiff bonds, with phonons up to 938 cm⁻¹, and where such bonds swing, as in a molecular ion, this method can overstate four-phonon scattering.", "A separate calculation of its harmonic spectrum, by frozen waves, found no imaginary mode at its own wavevectors."]}, "run_times": {"this_property": ["Drawing of randomly displaced supercells: 3 s on 4 vCPUs (Intel Xeon).", "r²SCAN+rVV10 single point, 146 runs: from 12 s (60 atoms, 6 k-points) to 94 s (100 atoms, 12 k-points) on 16 vCPUs (Intel Xeon), summing to 77 min.", "r²SCAN DFPT permittivity and Born charges with their ground state (20 atoms, 48 k-points, further k-points of its own for the field's response): 33 s on 16 vCPUs (AMD EPYC).", "phono3py and FourPhonon, phonon Boltzmann transport with three-phonon scattering and randomly sampled four-phonon processes, after a fit of force constants to given forces (20 atoms, 343 three-phonon q-points): 15 min on 16 vCPUs (AMD EPYC).", "Together these used 25 vCPU-hours."]}}